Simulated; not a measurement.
{"formula": "Ta2O5", "space_group": "Pmma", "property": "large polarons", "method": {"name": "r²SCAN, by Fröhlich's model and Feynman's solution of it, from the band masses, the Born charges and the vibrations at Γ", "program": "dft", "known_error": "In our tests on six simple semiconductors and halides, the electrons' coupling lay within 20% of the value that follows from measurements in five (listed by Devreese, arXiv:cond-mat/0004497) and was half of it in CuCl (whose measured phonon we took from memory), and holes, edges of d or f bands and compounds of Pb, Bi or Po weren't tested."}, "notes": ["The values leave out spin–orbit coupling.", "The remaining notes are on the crystal's structure and ground state.", "The gap in r²SCAN is typically 20 to 30% too narrow, by our tests."], "caution": "Some of these results are doubtful; see the notes after them.", "values": {"electron_frohlich_coupling": null, "electron_polaron_binding_meV": null, "electron_polaron_mass_m_e": null, "hole_frohlich_coupling": null, "hole_polaron_binding_meV": null, "hole_polaron_mass_m_e": null, "mean_longitudinal_polar_phonon_meV": null}, "structure": {"cell": {"a": 7.337, "b": 3.841, "c": 6.178}, "sites": [["Ta", "2a", 0, 0, 0], ["Ta", "2e", 0.25, 0, 0.4677], ["O", "2b", 0, 0.5, 0], ["O", "2e", 0.25, 0, 0.1238], ["O", "2f", 0.25, 0.5, 0.4335], ["O", "4i", 0.0644, 0, 0.6871]], "relaxed_in": "r²SCAN", "starting_structure": "a calculated one from the Materials Project"}, "ground_state": {"method": "r²SCAN", "program": "dft", "energy_above_hull_meV_per_atom": 43, "magnetic_order": "none"}, "notes_on_the_results": {"notes": ["A vibration at Γ is imaginary, at 113i cm⁻¹, so the crystal would distort. That vibration's kinetic energy is 86% O and 14% Ta. The model can't be solved with that vibration. ε∞, which doesn't depend on the vibrations, is 5.35.", "The remaining notes are on the crystal's structure and ground state.", "The crystal lies 43 meV per atom above another structure of this formula, one built by analogy with a form of Nb₂O₅, in space group C2/c.", "Another structure of this formula, one from the Materials Project in space group C2/m, lies 29 meV per atom below the crystal."]}, "run_times": {"this_property": ["r²SCAN DFPT Γ-point phonons, permittivity and Born charges with their ground state (14 atoms, 48 k-points, further k-points of its own for the field's response): 26 s on 16 vCPUs (AMD EPYC).", "r²SCAN single point with band energies, 2 runs (14 atoms, 48 k-points, bands at 56 k-points): 11 to 12 s each on 4 vCPUs (AMD EPYC).", "Together these used 8.5 vCPU-minutes."]}}